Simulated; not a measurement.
{"film": "amorphous InGaZnO₄ of low density (5.24 g/cm³)", "defect": "two H in an oxygen vacancy", "method": "Plane-wave PAW DFT in VASP 6.6.1, with the potentials In_d, Ga_d_GW, Zn, O and H, at 450 eV, in a periodic amorphous cell of about 72 metal atoms, made self-consistent at the one k-point (¼, ¼, ¼). Each run begins with a rough one in PBEsol, which in a charged cell gives a BRMIX warning, as it starts from neutral atoms. Every run is a single point at a structure that r²SCAN relaxed in our DFT code, in a cell that a learned potential had quenched. A defect's structure is a minimum from a search about one site. It needn't be the lowest there, nor its charge the stable one. The cell has one defect for about 100 O, and a uniform background cancels any charge. Its O are matched to the perfect film's by the least movement, which also names any vacant site, and a distance from the defect is from the nearest of that site and its H. r²SCAN and LAK are meta-GGAs, and HSE06 is a screened hybrid. A hyperfine coupling, as ESR or ENDOR sees it, is between the cell's one unpaired electron and a nucleus, with the atoms at rest, scalar relativity and no spin–orbit coupling. It has an isotropic (Fermi contact) part and a dipolar one, and its principal values include both. The core's polarisation is included for O, and left out for the metals. The nuclear g-factors are 5.586 for ¹H, −0.758 for ¹⁷O, 1.231 for ¹¹⁵In, 1.344 for ⁶⁹Ga and 0.350 for ⁶⁷Zn, from PySCF's table. An atom's spin is that within its own sphere, so the atoms' spins add up to less than one, and H's small sphere holds only about 37% of a neutral H atom's. The spread is the share of the atoms over which the spin lies, by the participation ratio of their spins' sizes. The pattern's standard deviation is that in field of all the ESR lines together, resolved splittings included, from the couplings of all the cell's In, Ga and H, taken as those isotopes, over all directions, at a g of 2 and in a much greater field. It isn't one line's width, and where one nucleus gives most of it, ESR may see separate lines. In, Ga and Zn count as bonded to O within 2.65, 2.35 and 2.5 Å, and to H within 2.45, 2.2 and 2.25, and H to O within 1.3.", "film's_making": "The film is modelled by 8 cubic, periodic and stoichiometric cells of 168 atoms, with no surface and no hydrogen of their own. A learned potential cooled each from a melt, at 10 K/ps from 1,900 to 700 K, in a swollen box that it then released, which left it less dense, with wider voids. r²SCAN relaxed the cells to zero pressure, though a cube keeps a shear stress of about 1 GPa, and aged them: it put a vacancy (neutral, and +2) or a proton at each O, or a hydride beside each metal atom, relaxed, undid that and relaxed again, and kept any form that was over 0.04 eV lower with no O–O or metal–metal bond. A wider search can still find lower ones. A sputtered or ALD film isn't made so, and its structure may differ.", "known_errors": "Such a form is almost never the stable one, and many sites have none. Of about 2,100, 99% lay over the mean of the two neighbouring charges in HSE06, and a neutral H atom by 1.7 to 3.2 eV. In eight small radicals in r²SCAN, each element's largest principal values were on average within 3% of those of PySCF with all electrons. In another, whose spin lies in a p orbital of O, r²SCAN's isotropic part there was 50% too large, and HSE06's 4%. At a Zn with spin in its d shell, the core's term that is left out can exceed the isotropic coupling. In six defects' cells in r²SCAN, four k-points moved the largest isotropic coupling by at most 3%, though in three the gap closed, so a larger cell, which wasn't tried, might not hold the electron so. LAK's and HSE06's values are at r²SCAN's structure, and would differ at their own. No second code has repeated a film.", "lab_check": "Against the largest principal values at ten nuclei, of interstitial Zn in ZnSe, H in CaF₂, muonium in MgO and the radicals ZnH, GaO and InO, HSE06's median miss was 5%, with eight within 30%, which passes our bars of 15% and three quarters. r²SCAN's was 5%, and LAK's 6%. But the only Ga and In among them, in GaO and InO, were 46 and 68% too small in HSE06, 30 and 44% in r²SCAN, and 10 and 12% in LAK. We found no measured coupling of a vacancy, or in a film.", "series": "Hyperfine couplings: pairs of H in oxygen vacancies in amorphous InGaZnO₄ of low density (5.24 g/cm³)", "cell": {"name": "cell 2, site 117", "atoms_with_no_defect": "In24 Ga24 Zn24 O96", "side_Å": 13.11, "film's_density_g/cm³": 5.24}, "charge": "+1", "hydrogen_is": "two H on metals", "metals_about_the_vacant_site_in_the_perfect_film": "In2Zn2", "electrons": "one fewer than O²⁻, OH⁻, H⁻ and H₂ need, as with a neutral H atom or a hole on O", "spin's_spread": {"r²SCAN": 0.058, "LAK": 0.059, "HSE06": 0.048}, "atom_with_the_most_spin_in_its_sphere": {"r²SCAN": "H 168", "LAK": "H 168", "HSE06": "H 168"}, "nuclei,_which_are_any_H_and_the_atoms_with_the_most_spin_or_contact_density": [{"nucleus": "¹H of atom 168", "neighbours_(and_how_many_O_each_metal_has)": "Zn at 1.68 Å (3 O), Zn at 1.74 Å (4 O); nearest O at 2.38 and 2.44 Å", "spin_in_s,_p_and_d": {"r²SCAN": "0.161 0.000 0.000", "LAK": "0.157 0.000 0.000", "HSE06": "0.199 0.000 0.000"}, "isotropic_coupling_MHz": {"HSE06": 761}, "principal_values_MHz": {"HSE06": [759, 760, 763]}}, {"nucleus": "¹H of atom 167", "neighbours_(and_how_many_O_each_metal_has)": "In at 1.79 Å (4 O), In at 2.14 Å (5 O); nearest O at 2.62 and 2.77 Å", "spin_in_s,_p_and_d": {"r²SCAN": "0.001 0.000 0.000", "LAK": "0.000 0.000 0.000", "HSE06": "0.001 0.000 0.000"}, "isotropic_coupling_MHz": {"HSE06": 4.2}, "principal_values_MHz": {"HSE06": [2.1, 2.7, 7.6]}}, {"nucleus": "¹⁷O of atom 104", "neighbours_(and_how_many_O_each_metal_has)": "Zn at 1.92 Å (3 O), In at 2.12 Å (5 O), In at 2.22 Å (5 O), In at 2.33 Å (6 O)", "from_the_defect_Å": 2.38, "in_the_perfect_film": "Zn at 2.02 Å (4 O), In at 2.15 Å (5 O), In at 2.15 Å (6 O), In at 2.22 Å (6 O)", "moved_from_there_Å": 0.09, "spin_in_s,_p_and_d": {"r²SCAN": "0.004 0.120 0.000", "LAK": "0.005 0.124 0.000", "HSE06": "0.005 0.128 0.000"}, "isotropic_coupling_MHz": {"HSE06": -28.7}, "principal_values_MHz": {"HSE06": [-4.2, -4.5, -77.3]}}, {"nucleus": "⁶⁷Zn of atom 54", "neighbours": "O at 1.89, 1.92 and 1.92 Å; H at 1.68 Å; nearest metal Ga at 2.82 Å", "from_the_defect_Å": 1.68, "in_the_perfect_film": "O at 1.94, 1.99, 1.99 and 2.02 Å; nearest metal Ga at 2.80 Å", "moved_from_there_Å": 0.43, "spin_in_s,_p_and_d": {"r²SCAN": "-0.009 0.015 0.085", "LAK": "-0.009 0.013 0.091", "HSE06": "-0.010 0.020 0.074"}, "isotropic_coupling_MHz": {"HSE06": -48.7}, "principal_values_MHz": {"HSE06": [-29.9, -47.0, -69.0]}}, {"nucleus": "¹⁷O of atom 74", "neighbours_(and_how_many_O_each_metal_has)": "Ga at 1.88 Å (4 O), Zn at 1.92 Å (4 O), Ga at 1.94 Å (4 O), Ga at 2.34 Å (5 O)", "from_the_defect_Å": 2.44, "in_the_perfect_film": "Ga at 1.87 Å (4 O), Ga at 1.89 Å (4 O), Zn at 1.96 Å (4 O)", "moved_from_there_Å": 0.31, "spin_in_s,_p_and_d": {"r²SCAN": "0.003 0.081 0.000", "LAK": "0.003 0.081 0.000", "HSE06": "0.003 0.088 0.000"}, "isotropic_coupling_MHz": {"HSE06": -20.4}, "principal_values_MHz": {"HSE06": [-2.7, -3.1, -55.3]}}, {"nucleus": "⁶⁷Zn of atom 65", "neighbours": "O at 1.88, 1.92, 2.07 and 2.18 Å; H at 1.74 Å; nearest metal Zn at 2.72 Å", "from_the_defect_Å": 1.74, "in_the_perfect_film": "O at 1.94, 1.96, 2.00 and 2.03 Å; nearest metal Zn at 2.87 Å", "moved_from_there_Å": 0.45, "spin_in_s,_p_and_d": {"r²SCAN": "-0.012 -0.001 0.086", "LAK": "-0.012 -0.003 0.090", "HSE06": "-0.014 0.001 0.078"}, "isotropic_coupling_MHz": {"HSE06": -63.6}, "principal_values_MHz": {"HSE06": [-49.2, -59.8, -81.8]}}, {"nucleus": "¹¹⁵In of atom 4", "neighbours": "O at 2.06, 2.12, 2.12, 2.13 and 2.21 Å; H at 2.14 Å; nearest metal Zn at 3.03 Å", "from_the_defect_Å": 2.14, "in_the_perfect_film": "O at 2.08, 2.15, 2.15, 2.16, 2.16 and 2.28 Å; nearest metal Zn at 3.03 Å", "moved_from_there_Å": 0.05, "spin_in_s,_p_and_d": {"r²SCAN": "-0.002 -0.002 0.000", "LAK": "-0.002 -0.003 0.000", "HSE06": "-0.002 -0.002 0.000"}, "isotropic_coupling_MHz": {"HSE06": -39.9}, "principal_values_MHz": {"HSE06": [-38.4, -40.3, -40.8]}}, {"nucleus": "¹¹⁵In of atom 5", "neighbours": "O at 2.10, 2.14, 2.16, 2.21, 2.32 and 2.33 Å; nearest metal In at 3.09 Å", "from_the_defect_Å": 4.49, "in_the_perfect_film": "O at 2.12, 2.17, 2.18, 2.21, 2.22 and 2.36 Å; nearest metal In at 3.12 Å", "moved_from_there_Å": 0.08, "spin_in_s,_p_and_d": {"r²SCAN": "-0.002 0.001 0.004", "LAK": "-0.001 0.001 0.004", "HSE06": "-0.002 0.001 0.004"}, "isotropic_coupling_MHz": {"HSE06": -53.7}, "principal_values_MHz": {"HSE06": [-46.1, -56.9, -58.1]}}], "ESR_pattern's_standard_deviation_mT": {"whole": {"r²SCAN": 13.9, "LAK": 13.9, "HSE06": 16.1}, "without_the_nucleus_that_adds_most": {"r²SCAN": 8.3, "LAK": 8.8, "HSE06": 8.7}}, "run_times": ["r²SCAN single point with spin, and hyperfine couplings, in VASP (169 atoms): 1,581 s on 16 vCPUs (AMD EPYC).", "LAK single point with spin, and hyperfine couplings, in VASP (169 atoms): 1,725 s on 16 vCPUs (Intel Xeon).", "HSE06 single point with spin, and hyperfine couplings, in VASP (169 atoms): 6,255 s on 32 vCPUs (AMD EPYC)."]}